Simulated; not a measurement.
{"formula": "Au3GaSn", "space_group": "C2/m", "property": "relaxed structure and formation energy", "method": {"name": "r²SCAN", "program": "dft", "known_error": "On alloys and other crystals with few anions or none in our tests, it missed measured formation enthalpies by 0.05 eV per atom and volumes by 1.5% on average. Its competing phases and elements may have used any of our builds. Put on one zero, their energies agreed within 0.13 meV per atom in nine of ten, but about one magnetic run in fifty ended in another state."}, "notes": ["A learned potential took the relaxation's first steps, and DFT finished it. No distortion of lower symmetry was looked for, except any that an order of spins or orbitals brings, so the crystal may be unstable against one.", "The values with spin–orbit coupling rest on a further run, with no atom moved. All the others leave it out.", "The hull is built from a list of measured and predicted phases of these elements, in the same method. Most of those were relaxed by a learned potential and then loosely by DFT, which in a few left the potential's cell as it was.", "In our tests the cohesive energies of 22 transition metals missed by 0.4 eV per atom on average, and a compound carries its elements' errors in proportion.", "The states at the Fermi level are averaged over about 0.1 eV.", "A label such as Au1 counts that element's sites, in the structure's order.", "The formation energy is relative to fcc Au, α-Ga and grey Sn.", "Our list of phases has no other structure of this formula, so none was compared.", "r²SCAN puts grey tin, the reference for Sn, about 0.1 eV per atom too far below white tin, the metal (against the real difference in Mehl et al., arXiv:2010.07168). So a metal's formation energy can be about 0.1 eV too high for each Sn atom, as our fit to measured intermetallics also finds, with a wide scatter. That changes its energy above the hull only where elemental Sn is a competing phase."], "structure": {"cell": {"a": 13.639, "b": 3.805, "c": 9.119, "beta": 121.45}, "sites": [["Au", "4i", 0.1032, 0, 0.4734], ["Au", "4i", 0.2354, 0, 0.2959], ["Au", "4i", 0.3856, 0, 0.9898], ["Ga", "4i", 0.4131, 0, 0.7267], ["Sn", "4i", 0.1354, 0, 0.8035]], "relaxed_in": "r²SCAN", "before_relaxation": {"source": "a calculated one from the Alexandria database", "space_group": "C2/m", "cell": {"a": 13.711, "b": 3.919, "c": 9.222, "beta": 122.21}, "sites": [["Au", "4i", 0.1028, 0, 0.4763], ["Au", "4i", 0.2352, 0, 0.2942], ["Au", "4i", 0.3867, 0, 0.9886], ["Ga", "4i", 0.4093, 0, 0.7188], ["Sn", "4i", 0.1359, 0, 0.8089]]}}, "values": {"formation_energy_eV_per_atom": -0.101, "energy_above_hull_meV_per_atom": 44, "cohesive_energy_eV_per_atom": 3.37, "band_gap_eV": 0.0, "states_at_fermi_level_per_eV_per_atom": 0.32, "unenhanced_sommerfeld_coefficient_mJ_per_K2_per_mol_of_atoms": 0.75, "density_g_per_cm3": 12.82, "volume_Å3_per_atom": 20.19, "magnetic_order": "none", "formation_energy_with_spin_orbit_eV_per_atom": -0.105, "band_gap_with_spin_orbit_eV": 0.0, "states_at_fermi_level_with_spin_orbit_per_eV_per_atom": 0.32, "dimensions_of_bonding": 3, "is_polar": false, "nearest_neighbours_Å": {"Au–Ga": 2.56, "Au–Sn": 2.8}, "neighbours": {"Au1": "2 Ga at 2.56 Å, 2 Sn at 2.81 and 2.90 Å and 4 Au (2 at 2.84, 1 at 2.99 and 1 at 3.10 Å)", "Au2": "3 Ga (2 at 2.71 and 1 at 3.37 Å), 5 Au (2 at 2.84, 2 at 2.94 and 1 at 2.99 Å) and 2 Sn at 3.04 Å", "Au3": "2 Ga at 2.61 Å, 3 Sn (2 at 2.80 and 1 at 2.91 Å) and 3 Au (2 at 2.94 and 1 at 3.03 Å)", "Ga": "7 Au (6 at 2.56 to 2.71 and 1 at 3.37 Å) and 2 Sn at 3.33 Å", "Sn": "7 Au at 2.80 to 3.04 Å and 2 Ga at 3.33 Å"}, "shortest_distances_of_other_pairs_Å": {"Ga–Ga": 3.8, "Sn–Sn": 3.8}, "lowest_mixture_of_other_formulas": [{"formula": "Au3Ga2", "space_group": "Pnma", "share_of_atoms": 0.5, "formation_energy_eV_per_atom": -0.187, "structure_is_from": "Alexandria"}, {"formula": "AuSn", "space_group": "P6_3/mmc", "share_of_atoms": 0.4, "formation_energy_eV_per_atom": -0.13, "structure_is_from": "the Materials Project"}, {"formula": "Au", "share_of_atoms": 0.1}], "energy_above_that_mixture_meV_per_atom": 44}, "notes_on_the_results": {"notes": ["No lower state came from starting with parallel spins."]}, "run_times": {"relaxation_and_ground_state": ["The learned potential PET-MAD, first guess at the structure, which DFT may not use (10 atoms): 11 s on 4 vCPUs (AMD EPYC).", "r²SCAN single point, 2 runs (10 atoms): 11 s (189 k-points, light settings) and 19 s (48 k-points, spin-polarised) on 4 vCPUs.", "r²SCAN single point, 3 runs (10 atoms): from 10 s (189 k-points, spin-polarised, light settings) to 19 s (432 k-points) on 16 vCPUs (Intel Xeon), summing to 45 s.", "r²SCAN relaxation, 2 runs (10 atoms): 12 s (200 k-points, 8 steps) and 55 s (432 k-points, 6 steps) on 16 vCPUs.", "r²SCAN single point with band energies (10 atoms, 240 k-points, bands at 283 k-points): 11 s on 16 vCPUs (AMD EPYC).", "r²SCAN single point with density of states (10 atoms, 108 k-points, 864-point k-mesh for the density of states): 25 s on 16 vCPUs (Intel Xeon).", "r²SCAN+SOC single point with density of states (10 atoms, 108 k-points, 864-point k-mesh for the density of states): 52 s on 16 vCPUs (Intel Xeon).", "Together these used 56 vCPU-minutes."]}}